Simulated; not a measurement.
{"conductor": "Ir (fcc)", "boundary": "Σ3 (111)[1-10] symmetric tilt boundary (the coherent twin)", "disorientation_deg": 60.0, "guest": "Mg", "series": ["The resistance that guests add to the Σ3 (111)[1-10] symmetric tilt boundary of Ir (fcc)", "The resistance that Mg adds to conductors' grain boundaries"], "method": "Landauer transmission at zero bias between two semi-infinite perfect crystals, from plane-wave PAW DFT in our DFT code, in r²SCAN, PBEsol, LAK (the meta-GGA of Lebeda, Aschebrock and Kümmel) and PBEsol+SOC (with spin–orbit coupling), all on one structure. The junction's potential comes from a slab of 69 atoms, with about 15 Å or more of each crystal, k-points that span 38 Å or more, a Gaussian smearing of 0.1 eV and no search for lower electronic states. Each crystal's potential comes from a bulk run of its own. The plane waves fade out smoothly around 570 eV in r²SCAN, 330 eV in PBEsol, 570 eV in LAK and 330 eV in PBEsol+SOC. The conductance per area, G, is averaged over the electrons' energies at 300 K, with the atoms at rest, and is summed over 1,401 inequivalent k-points in r²SCAN, which the program refined. With G₁ and G₂ the perfect crystals' ballistic conductances, the specific resistance is 1/G − (1/G₁ + 1/G₂)/2, a formula that takes the arriving electrons' directions to be randomised. 1 fΩ m² is 10⁻¹⁵ Ω m². Those sizes and methods are of the cell with 5.21 guests per nm². The clean boundary has the same cutoffs, in its own repeat.", "structure_found_by": "The clean boundary is flat, ordered and at 0 K. 3,887 trials on interatomic potentials, ranked by the learned potential PET-MAD, proposed its forms. r²SCAN relaxed the best in a periodic bicrystal, whose boundaries are about 13 Å apart, and this is the lowest that ended soundly, or the simplest that ties with it. It was then set between two perfect crystals at r²SCAN's lattice, which were held at the offset of that bicrystal's grains, and r²SCAN relaxed the 20 Å between them again, in a slab with about 7 Å or more of each. At 1.3 guests per nm², a learned potential proposed the guest's sites, r²SCAN relaxed 2 of them, and the lowest sound one was taken. Each denser cell starts from that site in a smaller repeat, with no new search, so it needn't be the lowest form at its coverage, and whether it would form wasn't calculated. Every cell was relaxed as a bicrystal with guests at one of its two boundaries, whose grains could part and slide, and then between perfect crystals as the clean one was. The guests are an ordered array, and not a random one. The dilute guest had no moment over 0.1 μB, so no cell has spin.", "tests": "On 15 ordered grain boundaries in 11 conductors, 25 Å of each crystal in the slab changed the resistance by at most 0.5%. Relaxing a region about 10 Å thicker around each of those boundaries changed its resistance by at most 2%. As a second code, SIESTA with TBtrans repeated 200 of our smaller ordered boundaries in PBEsol, on the same structures and by the same formula. Of those, 95 had a guest, and 183 were drawn at random. It gave no result on 2 more. Our DFT code's whole resistance differed from SIESTA's by a median 1.3%, and by at most 20%. In seven null tests, in which the guest was the host's own atom in a shaken supercell, the resistance came within 1.5% of the clean boundary's, and our margin for a real change is twice that. Without the refined run, what the guests add in the main method moved by a median 0.2% of the clean boundary's resistance, and by at most 3%, in 51 cells of 19 cases. A null test at copper's coherent twin was then 3.6% off, so without that run the margin is 7% at a boundary that reflects under a tenth.", "lab_check": "We found no usable measurement of what a known amount of an impurity adds to a boundary's resistance. On elemental metals' clean boundaries this method missed its lab check, as in earlier studies, since real polycrystals resisted up to several times as much.", "the_dilute_site": {"about": "In r²SCAN, PBEsol and RPBE, on r²SCAN's structures, scaled to each method's lattice, at a fixed length and at 0 K. A negative energy favours the boundary over the guest's lowest site in the bulk. In 20 tests, twice the area moved such an energy by about 0.04 eV on average (3 to 6% of the mean size), and by 0.2 eV at most. The lab check above isn't of these energies.", "sort": "in place of Ir", "distance_from_the_boundary's_plane_A": 0.0, "segregation_energy_eV": {"r²SCAN": -0.19, "PBEsol": -0.2, "RPBE": -0.18}}, "by_coverage": [{"guests_per_nm2": 1.3, "guests'_spacing_along_their_rows_and_between_those_A": [9.4, 8.2], "doubts": ["Some of these results are doubtful; see the notes after them."], "results": {"r²SCAN": {"specific_resistance_fOhm_m2": 0.212, "conductance_per_fOhm_m2": 1.35, "perfect_crystal's_ballistic_conductance_per_fOhm_m2": 1.89, "percent_of_channels_reflected": 28.6, "program's_estimate_of_the_k_sum's_error_in_the_conductance_percent": 0.8}, "PBEsol": {"specific_resistance_fOhm_m2": 0.209, "conductance_per_fOhm_m2": 1.367, "perfect_crystal's_ballistic_conductance_per_fOhm_m2": 1.91, "percent_of_channels_reflected": 28.6, "program's_estimate_of_the_k_sum's_error_in_the_conductance_percent": 0.8}, "LAK": {"specific_resistance_fOhm_m2": 0.219, "conductance_per_fOhm_m2": 1.322, "perfect_crystal's_ballistic_conductance_per_fOhm_m2": 1.86, "percent_of_channels_reflected": 28.9, "program's_estimate_of_the_k_sum's_error_in_the_conductance_percent": 0.6}, "PBEsol+SOC": {"specific_resistance_fOhm_m2": 0.248, "conductance_per_fOhm_m2": 1.252, "perfect_crystal's_ballistic_conductance_per_fOhm_m2": 1.81, "percent_of_channels_reflected": 31.0, "program's_estimate_of_the_k_sum's_error_in_the_conductance_percent": 0.8}}, "clean_boundary's_specific_resistance_fOhm_m2": {"r²SCAN": 0.0979, "PBEsol": 0.0965, "LAK": 0.0996, "PBEsol+SOC": 0.138}, "added_resistance_fOhm_m2": {"r²SCAN": 0.114, "PBEsol": 0.113, "LAK": 0.119, "PBEsol+SOC": 0.11}, "added_as_percent_of_the_clean": {"r²SCAN": 117, "PBEsol": 117, "LAK": 119, "PBEsol+SOC": 80}, "agreement": "All 4 methods with a value have it raise the resistance, by 80% to 119%.", "in_r²SCAN": {"guest's_neighbours_within_1.25_times_its_shortest_bonds_A": {"Ir": [2.73, 2.73, 2.73, 2.73, 2.73, 2.73, 2.73, 2.73, 2.73, 2.73, 2.73, 2.73]}, "widening_over_the_clean_boundary_A": 0.0, "grains'_slide_from_the_start_A": 0.0, "largest_change_in_a_distance_under_3.5_A_from_the_start_A": 0.0, "guest's_Bader_charge_e": 1.64}, "notes_on_the_results": {"doubts": ["In r²SCAN and PBEsol and LAK and PBEsol+SOC this cell or the clean one lacks the second, refined self-consistent run, so their difference is less sure."]}}, {"guests_per_nm2": 3.12, "guests'_spacing_along_their_rows_and_between_those_A": [4.7, 6.8], "doubts": ["Some of these results are doubtful; see the notes after them."], "results": {"r²SCAN": {"specific_resistance_fOhm_m2": 0.385, "conductance_per_fOhm_m2": 1.094, "perfect_crystal's_ballistic_conductance_per_fOhm_m2": 1.89, "percent_of_channels_reflected": 42.1, "program's_estimate_of_the_k_sum's_error_in_the_conductance_percent": 0.8}, "PBEsol": {"specific_resistance_fOhm_m2": 0.38, "conductance_per_fOhm_m2": 1.108, "perfect_crystal's_ballistic_conductance_per_fOhm_m2": 1.91, "percent_of_channels_reflected": 42.1, "program's_estimate_of_the_k_sum's_error_in_the_conductance_percent": 0.8}, "LAK": {"specific_resistance_fOhm_m2": 0.395, "conductance_per_fOhm_m2": 1.071, "perfect_crystal's_ballistic_conductance_per_fOhm_m2": 1.86, "percent_of_channels_reflected": 42.3, "program's_estimate_of_the_k_sum's_error_in_the_conductance_percent": 0.9}, "PBEsol+SOC": {"specific_resistance_fOhm_m2": 0.421, "conductance_per_fOhm_m2": 1.029, "perfect_crystal's_ballistic_conductance_per_fOhm_m2": 1.81, "percent_of_channels_reflected": 43.3, "program's_estimate_of_the_k_sum's_error_in_the_conductance_percent": 0.9}}, "clean_boundary's_specific_resistance_fOhm_m2": {"r²SCAN": 0.0979, "PBEsol": 0.0965, "LAK": 0.0996, "PBEsol+SOC": 0.138}, "added_resistance_fOhm_m2": {"r²SCAN": 0.287, "PBEsol": 0.283, "LAK": 0.296, "PBEsol+SOC": 0.283}, "added_as_percent_of_the_clean": {"r²SCAN": 293, "PBEsol": 293, "LAK": 297, "PBEsol+SOC": 206}, "agreement": "All 4 methods with a value have it raise the resistance, by 206% to 297%.", "in_r²SCAN": {"guest's_neighbours_within_1.25_times_its_shortest_bonds_A": {"Ir": [2.71, 2.71, 2.73, 2.73, 2.73, 2.73, 2.73, 2.73, 2.73, 2.73, 2.75, 2.75]}, "widening_over_the_clean_boundary_A": 0.01, "grains'_slide_from_the_start_A": 0.0, "largest_change_in_a_distance_under_3.5_A_from_the_start_A": 0.04, "guest's_Bader_charge_e": 1.64}, "notes_on_the_results": {"doubts": ["In r²SCAN and PBEsol and LAK and PBEsol+SOC this cell or the clean one lacks the second, refined self-consistent run, so their difference is less sure."]}}, {"guests_per_nm2": 5.21, "guests'_spacing_along_their_rows_and_between_those_A": [4.7, 4.1], "doubts": ["Some of these results are doubtful; see the notes after them."], "results": {"r²SCAN": {"specific_resistance_fOhm_m2": 0.691, "conductance_per_fOhm_m2": 0.821, "perfect_crystal's_ballistic_conductance_per_fOhm_m2": 1.9, "percent_of_channels_reflected": 56.7, "program's_estimate_of_the_k_sum's_error_in_the_conductance_percent": 0.9}, "PBEsol": {"specific_resistance_fOhm_m2": 0.673, "conductance_per_fOhm_m2": 0.8373, "perfect_crystal's_ballistic_conductance_per_fOhm_m2": 1.92, "percent_of_channels_reflected": 56.3, "program's_estimate_of_the_k_sum's_error_in_the_conductance_percent": 0.9}, "LAK": {"specific_resistance_fOhm_m2": 0.73, "conductance_per_fOhm_m2": 0.7889, "perfect_crystal's_ballistic_conductance_per_fOhm_m2": 1.86, "percent_of_channels_reflected": 57.6, "program's_estimate_of_the_k_sum's_error_in_the_conductance_percent": 0.9}, "PBEsol+SOC": {"specific_resistance_fOhm_m2": 0.745, "conductance_per_fOhm_m2": 0.7725, "perfect_crystal's_ballistic_conductance_per_fOhm_m2": 1.82, "percent_of_channels_reflected": 57.6, "program's_estimate_of_the_k_sum's_error_in_the_conductance_percent": 1.0}}, "clean_boundary's_specific_resistance_fOhm_m2": {"r²SCAN": 0.0979, "PBEsol": 0.0965, "LAK": 0.0996, "PBEsol+SOC": 0.138}, "added_resistance_fOhm_m2": {"r²SCAN": 0.593, "PBEsol": 0.577, "LAK": 0.63, "PBEsol+SOC": 0.608}, "added_as_percent_of_the_clean": {"r²SCAN": 606, "PBEsol": 597, "LAK": 633, "PBEsol+SOC": 442}, "agreement": "All 4 methods with a value have it raise the resistance, by 442% to 633%.", "in_r²SCAN": {"guest's_neighbours_within_1.25_times_its_shortest_bonds_A": {"Ir": [2.72, 2.72, 2.72, 2.72, 2.72, 2.72, 2.72, 2.72, 2.72, 2.72, 2.72, 2.72]}, "widening_over_the_clean_boundary_A": 0.01, "grains'_slide_from_the_start_A": 0.0, "largest_change_in_a_distance_under_3.5_A_from_the_start_A": 0.06, "guest's_Bader_charge_e": 1.64}, "notes_on_the_results": {"doubts": ["In r²SCAN and PBEsol and LAK and PBEsol+SOC this cell or the clean one lacks the second, refined self-consistent run, so their difference is less sure."]}}], "the_boundary": {"about": "In r²SCAN, for the clean boundary in the periodic bicrystal. A bond joins atoms within 3.28 Å. An atom is disturbed if its neighbours lie, as a root mean square, over a tenth of the shortest bond from their places in either grain. So small an energy is sensitive to the k-points. ", "lattice_constants_A": [3.845, 3.845, 3.845], "energy_J_m2": 0.236, "excess_volume_A3_per_A2": 0.0, "repeat's_area_A2": 6.4, "the_boundary's_plane_is": "a mirror", "disturbed_atoms_per_nm2": 15.6, "net_bonds_missing_per_nm2": 0.0, "shortest_distances_A": {"bicrystal": {"Ir–Ir": 2.71}, "bulk": {"Ir–Ir": 2.72}}}, "structure_at_5.21_guests_per_nm2": {"guest's_place_among_the_atoms_between_counted_from_0": 14, "repeat_in_the_plane_A": [[4.0782, -2.3546, 0.0], [4.0782, 2.3546, 0.0]], "lower_crystal": {"fills_the_heights_below_A": 3.334, "vectors_A": [[1.3594, -2.3546, 0.0], [2.7188, 0.0, 0.0], [1.3594, -0.7849, 2.2199]], "atoms_A": [["Ir", 3.399, 1.179, 6.663]]}, "atoms_between_A": [["Ir", 6.116, -0.393, 4.447], ["Ir", 0.68, -0.389, 4.447], ["Ir", 3.402, -0.393, 4.447], ["Ir", 3.4, 1.178, 6.654], ["Ir", 2.04, -1.177, 6.654], ["Ir", 4.759, -1.177, 6.699], ["Ir", 2.041, 0.393, 8.882], ["Ir", 4.759, 0.393, 8.882], ["Ir", 3.4, -1.962, 8.882], ["Ir", 6.127, -0.388, 11.111], ["Ir", 4.76, 1.954, 11.112], ["Ir", 3.393, -0.388, 11.111], ["Ir", 3.4, 1.178, 13.326], ["Ir", 2.041, -1.177, 13.326], ["Mg", 4.76, -1.177, 13.325], ["Ir", 3.393, -0.387, 15.54], ["Ir", 6.126, -0.388, 15.54], ["Ir", 4.76, 1.954, 15.54], ["Ir", 2.04, 0.393, 17.769], ["Ir", 4.759, 0.393, 17.769], ["Ir", 3.4, -1.962, 17.769], ["Ir", 4.759, -1.176, 19.952], ["Ir", 3.399, 1.178, 19.998], ["Ir", 2.04, -1.176, 19.998], ["Ir", 6.115, -0.393, 22.205], ["Ir", 3.401, -0.393, 22.205], ["Ir", 0.68, -0.389, 22.205]], "upper_crystal": {"fills_the_heights_above_A": 23.318, "vectors_A": [[-1.3594, 2.3546, 0.0], [-2.7188, 0.0, 0.0], [-1.3594, 0.7849, 2.2199]], "atoms_A": [["Ir", 3.399, 1.179, 19.988]]}}, "run_times": ["r²SCAN relaxation between two leads, in our DFT code, 2 runs (15 to 45 atoms): 10 to 187 s each on 16 vCPUs (AMD EPYC, AMD EPYC 9755).", "r²SCAN relaxation of a bicrystal and its third vector, in our DFT code (144 atoms): 18 s on one H100.", "r²SCAN relaxation of a bicrystal and its third vector, in our DFT code (144 atoms): 71 s on 32 vCPUs (AMD EPYC 9755).", "r²SCAN relaxation between two leads, in our DFT code, 2 runs (75 to 180 atoms): 16 to 41 s each on one H100.", "r²SCAN transmission in our DFT code, 2 runs (115 to 276 atoms): 120 to 548 s each on one H100.", "PBEsol transmission in our DFT code, 2 runs (115 to 276 atoms): 125 to 540 s each on one H100.", "LAK transmission in our DFT code, 2 runs (115 to 276 atoms): 124 to 617 s each on one H100.", "PBEsol+SOC transmission in our DFT code, 4 runs (23 to 276 atoms): 32 to 2,817 s each on one H100.", "r²SCAN transmission in our DFT code, 2 runs (23 to 69 atoms): 168 to 1,923 s each on 16 vCPUs (Intel Xeon, Intel Xeon 6975P-C).", "PBEsol transmission in our DFT code, 2 runs (23 to 69 atoms): 119 to 1,264 s each on 16 vCPUs (Intel Xeon).", "LAK transmission in our DFT code, 2 runs (23 to 69 atoms): 182 to 2,448 s each on 16 vCPUs (AMD EPYC 9755, Intel Xeon 6975P-C).", "r²SCAN relaxation of a bicrystal and its third vector, in our DFT code, 4 runs (36 to 60 atoms): 13 to 155 s each on 16 vCPUs (AMD EPYC 9755, Intel Xeon 6975P-C)."]}